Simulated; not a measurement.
{"formula": "C18H16O2", "space_group": "P2_1/c", "property": "Bader charges", "method": {"name": "r²SCAN+rVV10, with Bader's analysis of the density", "program": "our DFT code", "known_error": "In our tests on over 100 crystals, our DFT code's and VASP's mean charges of an element differed by 0.01 e in the median, and by about 0.3 e at most, in perchlorates, where our DFT code's match a calculation with all the electrons."}, "notes": ["Sites are numbered by element in the order of the structure's list, and are given only where an element's atoms differ by 0.05 e or more.", "A Bader charge is not an oxidation state: in a salt it's usually smaller, and in an alloy it also counts how the atoms share the space.", "Our own script averages the atoms' charges, and gives any maximum of the density on a bond between two like atoms of a non-metal or metalloid to those atoms.", "The remaining notes are on the crystal's structure and ground state.", "In a crystal of molecules, the gap in r²SCAN+rVV10 was typically 35 to 45% narrower than by G₀W₀ in our tests."], "structure": {"cell": {"a": 6.023, "b": 12.646, "c": 8.518, "beta": 105.67}, "sites": [["C", "4e", 0.0551, 0.0201, 0.2588], ["C", "4e", 0.112, 0.6563, 0.5071], ["C", "4e", 0.1202, 0.1582, 0.0799], ["C", "4e", 0.15, 0.5685, 0.8769], ["C", "4e", 0.1803, 0.5264, 0.3175], ["C", "4e", 0.1973, 0.7148, 0.6667], ["C", "4e", 0.2026, 0.0914, 0.2125], ["C", "4e", 0.2632, 0.5943, 0.448], ["C", "4e", 0.3044, 0.6399, 0.8074], ["H", "4e", 0.0073, 0.6144, 0.8988], ["H", "4e", 0.054, 0.7575, 0.6931], ["H", "4e", 0.2388, 0.21, 0.0409], ["H", "4e", 0.257, 0.5373, 0.9922], ["H", "4e", 0.2969, 0.0263, 0.7782], ["H", "4e", 0.3323, 0.7287, 0.1613], ["H", "4e", 0.3854, 0.0905, 0.2752], ["H", "4e", 0.4461, 0.5954, 0.5098], ["O", "4e", 0.487, 0.1351, 0.6383]], "relaxed_in": "r²SCAN+rVV10", "starting_structure": "a measured one from the Crystallography Open Database"}, "values": {"mean_charges_e": {"C": 0.08, "H": 0.06, "O": -1.21}, "charges_of_unlike_sites_e": {"C1": -0.02, "C2": -0.03, "C3": -0.04, "C4": -0.03, "C5": -0.04, "C6": -0.02, "C7": -0.05, "C8": -0.05, "C9": 1.02}, "mean_basin_volumes_Å3": {"C": 9.4, "H": 6.3, "O": 19.0}}, "ground_state": {"method": "r²SCAN+rVV10", "program": "our DFT code", "energy_above_hull_meV_per_atom": 176, "magnetic_order": "none"}, "run_times": {"this_property": ["Our DFT code, r²SCAN+rVV10 single point with Bader charges (72 atoms, 72 k-points): 47 s on 16 vCPUs (Intel Xeon)."]}}